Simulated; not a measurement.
{"formula": "C13H8Br2ClNO", "space_group": "P-1", "property": "electric field gradients and quadrupole couplings", "method": {"name": "r²SCAN+rVV10", "program": "dft", "known_error": "In our tests on 74 crystals, 83 quadrupole couplings of various elements lay typically 10% from the measured ones, and within 25% four times in five, though small ones can be far off."}, "notes": ["The gradients are for atoms at rest. Vzz is the tensor's principal value of largest size. A coupling is the size of eQVzz/h, for the isotope's tabulated quadrupole moment Q (Stone, IAEA, INDC(NDS)-0833, 2021). A site's number counts its element's sites in the structure's order.", "Our tests had no ²H, and no ¹⁴N in a molecule. Where water or a CH₃, NH₃ or NH₄ group turns, a measured coupling is an average, and can be far smaller.", "The remaining notes are on the crystal's structure and ground state.", "In a crystal of molecules, the gap in r²SCAN+rVV10 was typically 35 to 45% narrower than by G₀W₀ in our tests."], "caution": "Some of these results are doubtful; see the notes after them.", "values": {"sites": {"C1": {"Vzz_1e21_V_per_m2": 2.67, "asymmetry": 0.19}, "C2": {"Vzz_1e21_V_per_m2": 2.77, "asymmetry": 0.19}, "C3": {"Vzz_1e21_V_per_m2": -2.54, "asymmetry": 0.36}, "C4": {"Vzz_1e21_V_per_m2": 2.51, "asymmetry": 0.07}, "C5": {"Vzz_1e21_V_per_m2": -3.48, "asymmetry": 0.6}, "C6": {"Vzz_1e21_V_per_m2": 2.92, "asymmetry": 0.31}, "C7": {"Vzz_1e21_V_per_m2": 3.38, "asymmetry": 0.2}, "C8": {"Vzz_1e21_V_per_m2": -2.73, "asymmetry": 0.32}, "C9": {"Vzz_1e21_V_per_m2": 1.44, "asymmetry": 0.4}, "C10": {"Vzz_1e21_V_per_m2": 2.94, "asymmetry": 0.8}, "C11": {"Vzz_1e21_V_per_m2": 3.29, "asymmetry": 0.83}, "C12": {"Vzz_1e21_V_per_m2": 2.44, "asymmetry": 0.24}, "C13": {"Vzz_1e21_V_per_m2": 2.44, "asymmetry": 0.04}, "H1": {"Vzz_1e21_V_per_m2": 2.9, "asymmetry": 0.07, "isotope": "2H", "quadrupole_coupling_size_MHz": 0.201, "highest_NQR_line_MHz": 0.154}, "H2": {"Vzz_1e21_V_per_m2": 2.89, "asymmetry": 0.06, "isotope": "2H", "quadrupole_coupling_size_MHz": 0.2, "highest_NQR_line_MHz": 0.153}, "H3": {"Vzz_1e21_V_per_m2": 2.91, "asymmetry": 0.08, "isotope": "2H", "quadrupole_coupling_size_MHz": 0.201, "highest_NQR_line_MHz": 0.155}, "H4": {"Vzz_1e21_V_per_m2": 1.9, "asymmetry": 0.29, "isotope": "2H", "quadrupole_coupling_size_MHz": 0.132, "highest_NQR_line_MHz": 0.108}, "H5": {"Vzz_1e21_V_per_m2": 2.81, "asymmetry": 0.06, "isotope": "2H", "quadrupole_coupling_size_MHz": 0.194, "highest_NQR_line_MHz": 0.149}, "H6": {"Vzz_1e21_V_per_m2": 2.64, "asymmetry": 0.08, "isotope": "2H", "quadrupole_coupling_size_MHz": 0.182, "highest_NQR_line_MHz": 0.14}, "H7": {"Vzz_1e21_V_per_m2": 2.88, "asymmetry": 0.07, "isotope": "2H", "quadrupole_coupling_size_MHz": 0.199, "highest_NQR_line_MHz": 0.153}, "H8": {"Vzz_1e21_V_per_m2": 2.89, "asymmetry": 0.08, "isotope": "2H", "quadrupole_coupling_size_MHz": 0.199, "highest_NQR_line_MHz": 0.153}, "O": {"Vzz_1e21_V_per_m2": 13.3, "asymmetry": 0.32, "isotope": "17O", "quadrupole_coupling_size_MHz": 8.24, "highest_NQR_line_MHz": 2.42}, "N": {"Vzz_1e21_V_per_m2": -7.67, "asymmetry": 0.01, "isotope": "14N", "quadrupole_coupling_size_MHz": 3.79, "highest_NQR_line_MHz": 2.85}, "Br1": {"Vzz_1e21_V_per_m2": 73.4, "asymmetry": 0.07, "isotope": "79Br", "quadrupole_coupling_size_MHz": 548, "highest_NQR_line_MHz": 274}, "Br2": {"Vzz_1e21_V_per_m2": 77.7, "asymmetry": 0.15, "isotope": "79Br", "quadrupole_coupling_size_MHz": 580, "highest_NQR_line_MHz": 291}, "Cl": {"Vzz_1e21_V_per_m2": 35.2, "asymmetry": 0.07, "Vzz_axis": "towards a neighbouring C", "isotope": "35Cl", "quadrupole_coupling_size_MHz": 69.6, "highest_NQR_line_MHz": 34.8}}}, "structure": {"cell": {"a": 7.776, "b": 8.374, "c": 10.878, "alpha": 86.63, "beta": 74.21, "gamma": 65.13}, "sites": [["C", "2i", 0.0132, 0.1038, 0.159], ["C", "2i", 0.0363, 0.6615, 0.6509], ["C", "2i", 0.0728, 0.1577, 0.356], ["C", "2i", 0.0959, 0.0409, 0.2594], ["C", "2i", 0.0928, 0.7157, 0.8461], ["C", "2i", 0.1182, 0.5969, 0.7517], ["C", "2i", 0.2748, 0.9467, 0.4694], ["C", "2i", 0.318, 0.0329, 0.6691], ["C", "2i", 0.3581, 0.9007, 0.5764], ["C", "2i", 0.4103, 0.9826, 0.7681], ["C", "2i", 0.4374, 0.3196, 0.3104], ["C", "2i", 0.4708, 0.1917, 0.2195], ["C", "2i", 0.4824, 0.725, 0.5873], ["H", "2i", 0.0324, 0.0113, 0.0856], ["H", "2i", 0.0542, 0.5709, 0.5763], ["H", "2i", 0.1773, 0.8999, 0.2613], ["H", "2i", 0.1527, 0.2023, 0.5818], ["H", "2i", 0.198, 0.4564, 0.7568], ["H", "2i", 0.3218, 0.8401, 0.3974], ["H", "2i", 0.4025, 0.2279, 0.1416], ["H", "2i", 0.514, 0.6257, 0.5148], ["O", "2i", 0.1997, 0.2001, 0.6616], ["N", "2i", 0.1529, 0.1067, 0.46], ["Br", "2i", 0.203, 0.632, 0.9857], ["Br", "2i", 0.3731, 0.1628, 0.8825], ["Cl", "2i", 0.2897, 0.5387, 0.2941]], "relaxed_in": "r²SCAN+rVV10", "starting_structure": "a measured one from the Crystallography Open Database"}, "ground_state": {"method": "r²SCAN+rVV10", "program": "dft", "energy_above_hull_meV_per_atom": 295, "magnetic_order": "none"}, "notes_on_the_results": {"notes": ["By Löwdin's projections, Cl's p orbital along the axis of Vzz holds 1.27 electrons, and the two across it 1.94 each on average. These counts move charge from anions to cations, so they compare only between sites with like neighbours, and to about 0.03 electron. In our tests such counts followed large changes of a gradient, but not always those of about 10%.", "Where the asymmetry is near 1, Vzz's sign and axis say little."]}, "run_times": {"this_property": ["r²SCAN+rVV10 single point with electric field gradients (52 atoms, 75 k-points): 24 s on 16 vCPUs (Intel Xeon).", "r²SCAN+rVV10 single point (52 atoms, 75 k-points): 43 s on 16 vCPUs (Intel Xeon).", "Together these used 18 vCPU-minutes."]}}